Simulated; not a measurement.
{"formula": "Cr", "space_group": "Im-3m", "property": "relaxed structure and ground state", "method": {"name": "optB86b-vdW", "program": "VASP 6.6.1", "in_general": "The crystal is relaxed with density functional theory in VASP, a plane-wave PAW code, using optB86b-vdW, a nonlocal van der Waals functional, with spin. DFT starts from a learned potential's guess (PET-MAD or PET-OMat) where that lies near the starting structure, and from the starting structure too where the guess goes far. A few collinear magnetic orders are tried wherever a moment survives, and the relaxation keeps the starting symmetry unless such an order lowers it. All this is at 0 K, for perfectly ordered crystals, without zero-point energy, spin–orbit coupling or a Hubbard U. VASP gives the energies, forces and stresses, and our own optimiser moves the atoms and the cell, with the stress corrected for the finite cutoff.", "caveats": ["This functional's exchange is a GGA's, which makes a magnetic insulator's gap far too narrow, or closes it. In our test rev-vdW-DF2 gave NiCl₂ 1.0 eV, where HSE06 gave 4.2."]}, "notes": ["This functional's exchange is a GGA's, which makes a magnetic insulator's gap far too narrow, or closes it. In our test rev-vdW-DF2 gave NiCl₂ 1.0 eV, where HSE06 gave 4.2."], "values": {"volume_Å3_per_atom": 11.44, "density_g_per_cm3": 7.55, "formation_energy_eV_per_atom": 0.0, "band_gap_eV": 0.0, "magnetic_order": "antiferromagnetic", "net_spin_moment_μB_per_formula_unit": 0.0, "largest_atomic_spin_moment_μB": 0.8}, "structure": {"cell": {"a": 2.839}, "sites": [["Cr", "2a", 0, 0, 0]], "relaxed_in": "optB86b-vdW", "starting_structure": "a measured one from the Crystallography Open Database", "before_relaxation": {"space_group": "Im-3m", "cell": {"a": 2.884}, "sites": [["Cr", "2a", 0, 0, 0]]}}, "measured": ["Measured at an unlisted temperature: a = 2.884 Å (National Bureau of Standards (U.S.), Circular 539, 5, 1955; COD 5000220). The relaxed volume is 4.6% smaller."], "notes_on_the_results": {"notes": ["Relaxed Cr: space group Im-3m, 1 atom in the primitive cell, 11.44 Å³ per atom, 7.55 g/cm³", "Neighbours: Cr has 14 Cr (8 at 2.46 and 6 at 2.84 Å).", "Formation energy: 0.000 eV per atom, from antiferromagnetic bcc Cr (space group Im-3m).", "Magnetism: antiferromagnetic, with no net moment. Spins are opposed in all of the Cr–Cr pairs at 2.46 Å and in none at 2.84 Å. The spins form alternating (100) layers, 1.4 Å apart. The moments within atomic spheres, whose radii are about 0.4 of each atom's shortest bond and so grow with it, are Cr ±0.80 μB. DFT often gives a metal weak moments that the real one lacks, so these may not be real.", "This is the lowest state found from ten collinear starts. On the structure relaxed from parallel spins, rougher runs with fewer k-points give the states these energies in meV per Cr, by the share of Cr–Cr pairs that are opposed: this order (all at 2.45 Å), −2.6; no moments, 0. With each relaxed and with the full k-points, this state lies 5.1 meV per Cr below the state without moments.", "Band gap (optB86b-vdW): none, so it is a metal. The density of states at the Fermi level, averaged over about 0.1 eV, is 0.36 per eV per atom."]}, "run_times": {"this_calculation": ["VASP, optB86b-vdW single point, 13 runs (light settings): from 9 s (1 atom, 15×15×15 k-mesh) to 63 s (4 atoms, 1,024 k-points, spin-polarised) on 16 vCPUs, summing to 5.6 min.", "The learned potential PET-OMat, finite-difference Hessian to precondition DFT's relaxation, 8 runs: from 9 s (1 atom) to 11 s (2 atoms) on 4 vCPUs (AMD EPYC), summing to 82 s.", "VASP, optB86b-vdW relaxation, 8 runs: from 24 s (1 atom, 16×16×16 k-mesh, 3 steps) to 2.3 min (2 atoms, 2,048 k-points, spin-polarised, 6 steps) on 16 vCPUs, summing to 10 min.", "VASP, optB86b-vdW single point with band energies (2 atoms, 4,394 k-points, bands at 176 k-points, spin-polarised): 71 s on 16 vCPUs (AMD EPYC).", "Together these used 4.6 vCPU-hours."]}}